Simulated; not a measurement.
{"formula": "Cr2NiB2", "space_group": "P4/mbm", "property": "plasma frequency and Fermi velocity", "method": {"name": "r²SCAN", "program": "The DFT code and BoltzTraP2 26.3.1", "known_error": "In our tests on 28 metals, its plasma frequencies missed the measured ones by 13% in the median and were mostly too high, most of all in the magnets Fe and FeSn, at 1.7 and 2.6 times the measured."}, "notes": ["BoltzTraP2 interpolated the bands from 120 irreducible k-points. The sums over the Fermi surface are at 300 K, without spin–orbit coupling. The plasma frequency is Drude's, unscreened. All electrons are taken to have one mean free path λ, which isn't calculated. Correlations that make electrons heavier are left out.", "These are the figures of the magnetic order that is given, and can change much with that order.", "The remaining notes are on the crystal's structure and ground state.", "r²SCAN puts the magnetic metals Cr, Fe and Co too low in energy beside many of their compounds, so one that has been made can seem unstable, most of all where that element is among its competing phases.", "r²SCAN can give a metal moments that are too large, or that the real one lacks, and can choose the wrong order."], "caution": "The crystal's structure or ground state is in some doubt; see the notes after the results.", "structure": {"cell": {"a": 5.34, "c": 3.149}, "sites": [["Cr", "4g", 0.1745, 0.6745, 0], ["Ni", "2b", 0, 0, 0.5], ["B", "4h", 0.3834, 0.8834, 0.5]], "relaxed_in": "r²SCAN", "starting_structure": "a calculated one from the Alexandria database"}, "values": {"plasma_frequency_eV": 2.55, "rms_fermi_velocity_1e5_m_per_s": 1.8, "resistivity_times_mean_free_path_1e-16_ohm_m2": 14.5, "lowest_plasma_frequency_eV": 2.33, "highest_plasma_frequency_eV": 2.93, "resistivity_times_mean_free_path_along_best_axis_1e-16_ohm_m2": 10.4, "resistivity_times_mean_free_path_along_worst_axis_1e-16_ohm_m2": 18.0}, "ground_state": {"method": "r²SCAN", "program": "dft", "energy_above_hull_meV_per_atom": 17, "magnetic_order": "antiferromagnetic"}, "notes_on_the_results": {"notes": ["The plasma frequency is 2.33 eV in the ab plane and 2.93 along c, with a root mean square of 2.55. On their own k-mesh, these sums have 0.69 states per eV and atom at the Fermi level.", "The resistivity times λ is 18.0 × 10⁻¹⁶ Ω m² in the ab plane and 10.4 along c, with a harmonic mean of 14.5.", "The remaining notes are on the crystal's structure and ground state.", "Another structure of this formula, one built by analogy with a form of W₂NiB₂, in space group Immm, lies 10 meV per atom below the crystal."]}, "run_times": {"this_property": ["r²SCAN single point with band energies, 3 runs (20 atoms, 490 k-points, spin-polarised): from 40 s (bands at 120 k-points) to 74 s (bands at 320 k-points) on 16 vCPUs (Intel Xeon), summing to 2.6 min.", "BoltzTraP2, band interpolation and Boltzmann transport, 2 runs (20 atoms, 18 bands): 4 s (50 irreducible k-points) and 4 s (120 irreducible k-points) on 4 vCPUs (AMD EPYC).", "Together these used 43 vCPU-minutes."]}}